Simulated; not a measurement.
{"formula": "Li3DySb2", "space_group": "P-3m1", "property": "point defect", "of": {"defect": "Cr on Li's site", "site": ["Li", "2d", "1/3", "2/3", 0.1475]}, "method": {"name": "HSE06 supercell at one k-point, with the atoms held where r²SCAN left them after a search in PBEsol, and corrected for its size", "program": "VASP 6.6.1, with our DFT code for the band gap and the permittivities, and pydefect 0.10.1 for the correction", "known_error": "Twelve levels of V to Ni in five semiconductors, none an oxide or halide, lay 0.2 eV too near the valence band on average and up to 0.75; those tests had no host whose gap r²SCAN closes."}, "notes": ["Charges from +3 to −1 were calculated, in a supercell of 54 atoms whose images lie 10.6 Å apart. There, at one mean-value k-point, away from Γ, VASP relaxed 28 defect structures with PBEsol, and then, with r²SCAN, the best at each charge that the defect held. A relaxation stops, often at its first step in the second functional, once it is predicted to gain under 4 meV more in the first or 8 meV in the second, and that gain is counted. One that runs out of steps may have up to 50 meV left. The size correction (after Kumagai and Oba) uses a static permittivity of 24 to 28 by axis, from our DFT code's perturbation theory with r²SCAN. That functional gives this crystal next to no gap, so the permittivity is a rough one, from a coarse k-mesh that avoids the points of high symmetry. Of two sites it is on the one that is lowest at a charge of +3, by 0.66 eV in PBEsol. Its other charges were started only there, and on another site its levels may differ.", "Where Cr has a partly filled d or f shell, its levels are less sure, since its structures and spins come from semilocal functionals, and a hybrid too can misplace such a shell.", "Only the nearest neighbours are listed, so longer bonds may be left out.", "The remaining notes are on the crystal's structure and ground state.", "Dy is calculated as trivalent, with its 4f electrons held in the core, so their moment and levels are left out. Its PAW file is pslibrary's, regenerated with an added f projector that was set by agreement with VASP.", "The ground state's values with spin–orbit coupling are our DFT code's without it, plus the changes that VASP finds in r²SCAN, since our DFT code can't add it with our PAW files that hold 4f electrons in the core."], "caution": "Some of these results are doubtful; see the notes after them.", "values": {"host_band_gap_eV": 0.12, "stable_charges": [0], "transition_levels": []}, "structure": {"cell": {"a": 4.527, "c": 7.172}, "sites": [["Li", "1a", 0, 0, 0], ["Li", "2d", "1/3", "2/3", 0.1475], ["Dy", "1b", 0, 0, 0.5], ["Sb", "2d", "1/3", "2/3", 0.7479]], "relaxed_in": "r²SCAN", "starting_structure": "a calculated one from the Materials Project"}, "ground_state": {"method": "r²SCAN", "program": "our DFT code", "energy_above_hull_meV_per_atom": 0, "magnetic_order_without_4f_moments": "none"}, "notes_on_the_results": {"notes": ["VASP then ran HSE06 on five of the defect's structures and on the perfect cell, with the atoms held. Those are the states that were stable in r²SCAN or might become so, with any other spin that lay lowest in PBEsol but that neither of the two could hold, and the hybrid hasn't tested any other charge. The valence-band top is the perfect cell's highest level, moved by r²SCAN's step from its k-point to the true top, and the gap of 0.1 eV is HSE06's by our DFT code. Spin–orbit coupling is left out, and may narrow that gap by up to a few tenths of an eV. The 4f electrons of Dy are held in the core, so any band edge, level or trapping that they would bring is left out.", "The defect is neutral at every Fermi level, with no level found in the gap. No positive state was found to be stable in the gap. No negative state was found to be stable in the gap.", "Counting from the valence-band top, the study from r²SCAN's energies, in the same gap, has no level in the gap.", "At a charge of 0, with five unpaired electrons and 91% of the atoms' spin on one Cr, it has 4 Sb at 2.75 to 2.83 Å and 6 Li at 2.86 to 3.33 Å, where Li had 4 Sb at 2.72 to 2.87 Å and 6 Li at 2.82 to 3.36 Å.", "In HSE06 some of the charge is in a band at a charge of +3, +2, +1 and −1, so those are left out.", "In r²SCAN the crystal's bands meet or nearly do, so its step to the valence-band top is rough.", "The remaining notes are on the crystal's structure and ground state.", "The ground state's bands, in r²SCAN, touch or overlap only slightly, and that functional can close a real gap."]}, "run_times": {"this_property": ["Our DFT code, r²SCAN single point, 2 runs (6 atoms): 6 s (100 k-points) and 8 s (384 k-points) on 4 vCPUs (AMD EPYC).", "Our DFT code, HSE06 single point with band energies (6 atoms, 144 k-points, bands at 1 k-point): 38 s on 16 vCPUs (AMD EPYC).", "Our DFT code, r²SCAN single point with band energies (6 atoms, 196 k-points, bands at 4 k-points): 7 s on 4 vCPUs (AMD EPYC).", "Our DFT code, r²SCAN DFPT permittivity and Born charges with their ground state (6 atoms, 75 k-points): 1.8 min on 4 vCPUs (AMD EPYC).", "Our DFT code, r²SCAN DFPT Γ-point phonons with their ground state (6 atoms, 75 k-points): 4.2 min on 4 vCPUs (AMD EPYC).", "pydefect, finite-size charge corrections, 36 runs: 2 to 4 s each on 4 vCPUs, summing to 90 s.", "Its runs, timed or not, include those on the perfect crystal, and the semilocal search for the defect's structures."]}}